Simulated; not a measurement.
{"step": "Ir(cyclo[CCHCHCHCH])(C2H4)2* → Ir(C2H4)2* + cyclo[CCHCHCHCH]*", "face": "Ir(100)", "about": "Part of a network of reactions for the thermal atomic layer deposition of Ir on itself. The slab was cut from the crystal at rev-vdW-DF2's lattice (a = 3.859 Å), and is 7.7 Å thick, with its lowest 60% of atoms held. In rev-vdW-DF2 its surface energy is 22% above that of the lowest face that was tried, (111). In rev-vdW-DF2's tests of this slab with Cl, CO and an adatom, a finer k-mesh than the energies' moved an energy of adsorption by up to 0.009 eV (0.5%), a wider cell (where the site was the same) by 0.02 eV (0.9%), and more held layers by 0.06 eV (3.3%), where the percentages are of those energies' mean size. This face is as it was cut. A real clean Ir(100) takes on a denser, nearly hexagonal top layer, which many adsorbates undo, and which wasn't calculated.", "method": "Plane-wave PAW DFT in our DFT code. rev-vdW-DF2 made the structures and vibrations, from starts that learned potentials proposed, and r²SCAN+rVV10, optB88-vdW and RPBE are single points on those structures. optB88-vdW is close kin to rev-vdW-DF2, so their agreement shows little, and RPBE has no dispersion, so it binds large fragments too weakly. A star marks what is adsorbed. Each fragment is alone in its cell on a clean face, where a film that grows is crowded and rough. Energies are electronic, with no zero-point energy unless they say so. The slab is Ir125, with its lowest 75 atoms held, in a cell of 1.86 nm² by 25 Å, with a dipole correction. Its k-mesh is 2×2 shifted for structures and 3×3 shifted for energies, which are extrapolated from a Gaussian smearing of 0.2 eV. Each energy had a search for lower electronic states. rev-vdW-DF2's also tested for a magnet, and the other methods have spin only where it found one. Wavenumbers are with the slab held still, so by the reduced mass the stretch of a bond to one of its atoms is too low, by up to about half where that atom is much the lighter. Reactants and products are each at their lowest found, and apart, from runs that aren't among those timed here. Atoms count as bonded within 1.22 times the sum of their covalent radii plus 0.1 Å, and hollows of different stacking aren't told apart.", "search": "The learned potential PET-MAD began 32 scans, and refined the lowest, which it also tried at 24 other places. Another learned potential climbed from 32 copies of the lowest tops. DFT tried 2 of the lowest paths, and a lower one may exist. Moves between sites and conformers are taken to be faster than the step. One calculator jumped between all these structures, which is the likely cause of any warning on its trajectory's energy.", "known_errors": ["Against 15 barriers of small molecules on Ru, Rh, Ir and NiAl, derived from measurements (three are those of functionals that match molecular beams, one of them RPBE), the mean absolute error was 0.41 eV (46% of the mean size) in rev-vdW-DF2, 0.50 (55%) in r²SCAN+rVV10, 0.35 (39%) in optB88-vdW and 0.16 (18%) in RPBE. On average rev-vdW-DF2 put the 7 from the gas 0.56 eV (77%) too low, the 5 splittings on the surface 0.29 eV (31%) too low and the 3 recombinations 0.28 eV (22%) too high. In rev-vdW-DF2, 29 differences between them of over 0.2 eV (0.87 on average) were 58% off, and 86% had the right sign. So rev-vdW-DF2 missed our pass mark (0.2 eV and 25%, with differences under 50% off and 85% right in sign). RPBE met it. Trends between faces are barely tested. No measured case had a halogen, a precursor or a large ligand, or was on Mo or a silicide.", "In all 26 whole reactions that were checked against tabulated enthalpies (of metal halides, carbonyls and RuO₄), all four methods put the way from the gaseous precursor to the film too far uphill, by a mean 1.6 to 1.9 eV a molecule (47% to 57% of the mean size). Their spread doesn't show this error, and how it's shared among the steps is unknown.", "A random 162 steps were searched again on PET-MAD alone, about three times as hard and from another seed. In rev-vdW-DF2 its top was over 0.1 eV lower (about 14% of a typical barrier) in 24, and that much higher in 11. Only 10 of the lower ones were converged saddles that lead to the products, and those were at most 0.5 eV lower.", "As a test of the program alone, VASP made r²SCAN+rVV10 single points on the same structures for 1099 steps of smaller fragments without spin. Its barriers differed from our DFT code's by a mean 0.004 eV (0.6% of their mean size), and by at most 0.03."], "outcome": "The top is a saddle that was converged on DFT's forces, with a negative curvature along its mode. DFT relaxations from its two sides gave the structures before and after it. Those could stop at 0.05 eV/Å, so either may be a shelf and no true minimum.", "top_above_the_reactants_eV": {"rev-vdW-DF2": 0.49, "r²SCAN+rVV10": 0.49, "optB88-vdW": 0.48, "RPBE": 0.47, "range": "0.02 eV, 4% of their mean size (0.01 eV without RPBE)"}, "reaction_energy_eV": {"rev-vdW-DF2": -0.08, "r²SCAN+rVV10": -0.13, "optB88-vdW": -0.12, "RPBE": -0.23, "range": "0.15 eV, 107% of their mean size (0.05 eV without RPBE)", "signs": "agree"}, "rates": {"about": "By transition-state theory, at kT/h over the highest in free energy of the top and the two sides, with no tunnelling, diffusion or count of equivalent paths. Where two fragments meet, a constant is per site, and is to be multiplied by both coverages. The adsorbate's atoms vibrate harmonically on a rigid slab, with imaginary modes and those under 50 cm⁻¹ raised to that, which understates the entropy of what is loosely bound.", "°C": [200, 300, 400], "forward": {"rev-vdW-DF2_zero_point_change_to_the_top_eV": -0.05, "rev-vdW-DF2_prefactor_over_the_top_at_300_°C_per_s": "4.5e+12", "log10_rate_constant_per_s": {"rev-vdW-DF2": [7.9, 8.8, 9.4], "r²SCAN+rVV10": [7.9, 8.8, 9.4], "optB88-vdW": [8.0, 8.9, 9.5], "RPBE": [8.1, 8.9, 9.5], "range": [0.2, 0.1, 0.1], "range_without_RPBE": [0.1, 0.1, 0.1]}}, "backward": {"rev-vdW-DF2_zero_point_change_to_the_top_eV": -0.03, "rev-vdW-DF2_prefactor_over_the_top_at_300_°C_per_s": "1.6e+12", "log10_rate_constant_per_s": {"rev-vdW-DF2": [6.5, 7.5, 8.2], "r²SCAN+rVV10": [6.0, 7.1, 7.9], "optB88-vdW": [6.2, 7.3, 8.0], "RPBE": [5.1, 6.4, 7.2], "range": [1.4, 1.1, 1.0], "range_without_RPBE": [0.5, 0.4, 0.3]}}}, "in_rev-vdW-DF2": {"apart": {"Ir(cyclo[CCHCHCHCH])(C2H4)2*": "Ir to 4 Ir; C to 1 Ir (×6)", "Ir(C2H4)2*": "Ir to 4 Ir; C to 1 Ir (×2)", "cyclo[CCHCHCHCH]*": "C to 1 Ir (×5)"}, "along_the_path": {"before": {"eV_against_the_top_on_the_structures_mesh": -0.48, "parting_Ir1–C14_Å": 2.14, "bonded": "Ir to 4 Ir; C to 1 Ir (×6)"}, "top": {"eV_against_the_top_on_the_structures_mesh": 0.0, "parting_Ir1–C14_Å": 2.91, "bonded": "Ir to 4 Ir; C to 2 Ir; H to 1 Ir; C to 1 Ir (×5)"}, "after": {"eV_against_the_top_on_the_structures_mesh": -0.11, "parting_Ir1–C14_Å": 3.38, "bonded": "Ir to 4 Ir; C to 2 Ir; H to 1 Ir; C to 1 Ir (×5)"}}, "at_the_top": {"bonds_to_the_slab_Å": {"Ir1–Ir(s)": [2.65, 2.68, 2.69, 2.7], "C11–Ir(s)": [2.12, 2.47], "H12–Ir(s)": [1.88], "C14–Ir(s)": [1.99], "C15–Ir(s)": [2.15], "C17–Ir(s)": [2.29], "C19–Ir(s)": [2.31], "C21–Ir(s)": [2.14]}, "own_bonds_Å": {"Ir1–C2": 2.16, "Ir1–C5": 2.15, "C2–C5": 1.42, "Ir1–C8": 2.12, "C8–C11": 1.49, "C11–H12": 1.19, "C14–C15": 1.48, "C15–C17": 1.48, "C17–C19": 1.43, "C14–C21": 1.48, "C19–C21": 1.48}, "bader_charge_e": -0.23, "bader_charges_e": {"Ir1": 0.26, "C2": -0.09, "C5": -0.12, "C8": -0.1, "C11": -0.18, "C14": -0.17, "C15": -0.11, "C17": -0.09, "C19": -0.09, "C21": -0.11}, "work_function_eV": {"clean": 5.81, "with_it": 4.82}, "d_band_centre_of_the_bonded_atoms_when_clean_eV": -2.03, "largest_move_of_a_slab_atom_Å": 0.18, "wavenumbers_cm-1": "52i 79 81 99 103 120 125 143 164 181 223 256 292 360 382 428 432 471 484 555 591 604 691 698 740 747 750 786 795 806 876 880 926 930 938 948 964 969 990 1026 1030 1071 1121 1175 1179 1187 1197 1202 1281 1338 1352 1383 1410 1469 2003 2889 2989 2990 3005 3012 3028 3033 3064 3097 3103 3114", "structure_Å": "Ir1 0.00 0.00 1.90; C2 -0.16 -1.61 3.34; H3 0.64 -1.56 4.08; H4 -0.27 -2.57 2.84; C5 -1.28 -0.74 3.46; H6 -1.32 0.00 4.27; H7 -2.25 -1.04 3.06; C8 1.94 0.30 2.70; H9 1.69 0.60 3.73; H10 2.54 -0.62 2.70; C11 2.53 1.43 1.91; H12 3.71 1.30 1.88; H13 2.40 2.42 2.36; C14 -2.00 2.12 1.80; C15 -3.44 1.85 2.03; H16 -3.76 0.98 2.61; C17 -4.07 3.18 2.22; H18 -5.06 3.30 2.66; C19 -3.06 4.19 2.23; H20 -3.19 5.18 2.66; C21 -1.73 3.56 2.04; H22 -0.86 3.89 2.61; Ir(s) -1.34 1.42 0.07; Ir(s) -1.31 -1.33 0.02; Ir(s) 1.41 1.42 0.11; Ir(s) 1.41 -1.35 0.04; Ir(s) 4.16 1.40 0.06; Ir(s) -4.05 1.39 0.02; Ir(s) -4.09 4.19 0.16; Ir(s) -1.30 4.15 0.02"}}, "notes": ["Whatever has over nine atoms other than H is in a wider cell than the rest. Each energy is taken against its own cell's clean slab."], "doubts": ["Some of these results are doubtful; see the notes after them."], "notes_on_the_results": {"doubts": ["Ir(cyclo[CCHCHCHCH])(C2H4)2* has a ring that lies on the slab, and holds its Ir by only one carbon, so it's well on the way to splitting.", "Ir(C2H4)2* is 0.21 eV higher in rev-vdW-DF2 in the lowest pose found with no bond past the usual limit."]}, "run_times": ["a search for a fragment's poses with the learned potential PET-MAD (147 atoms): 2,125 s on 16 vCPUs (AMD EPYC).", "a search for a step's saddles with the learned potential PET-MAD (147 atoms): 1,510 s on 16 vCPUs (AMD EPYC).", "rev-vdW-DF2 search for a saddle and its ends in our DFT code, with the learned potential PET-MAD choosing the steps, 2 runs (147 atoms): 2,065 to 2,662 s each on 16 vCPUs (Intel Xeon).", "rev-vdW-DF2 relaxation of a slab in our DFT code (125 atoms): 186 s on 16 vCPUs (Intel Xeon).", "a run of our DFT code that needed more memory, 2 runs (125 to 147 atoms): 308 to 450 s each on 16 vCPUs (AMD EPYC, Intel Xeon).", "rev-vdW-DF2 single point on a slab in our DFT code, with a search for lower electronic states, 2 runs (125 to 147 atoms): 539 to 863 s each on 32 vCPUs (AMD EPYC, Intel Xeon).", "r²SCAN+rVV10 single point on a slab in our DFT code, with a search for lower electronic states, 2 runs (125 to 147 atoms): 405 to 448 s each on 16 vCPUs (AMD EPYC).", "optB88-vdW single point on a slab in our DFT code, with a search for lower electronic states, 2 runs (125 to 147 atoms): 155 to 225 s each on 16 vCPUs (AMD EPYC, Intel Xeon).", "RPBE single point on a slab in our DFT code, with a search for lower electronic states, 2 runs (125 to 147 atoms): 194 to 231 s each on 16 vCPUs (AMD EPYC, Intel Xeon).", "rev-vdW-DF2 single point on a slab in our DFT code, with a search for lower electronic states (125 atoms): 291 s on 16 vCPUs (Intel Xeon).", "searches for saddles and their ends with a learned potential, and not DFT (147 atoms): 31 s on one shared H100.", "rev-vdW-DF2 force constants of an adsorbate by finite differences in our DFT code, 4 runs (147 atoms): 1,592 to 4,196 s each on 16 vCPUs (Intel Xeon)."]}